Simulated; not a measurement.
{"material": "amorphous Y₁O₁.₂₉N₀.₁₄ on monolayer WS₂", "family": "amorphous insulators on monolayer channels", "design": {"channel": "WS2", "host": "Y", "guest": "Y", "share": 0.4, "nitrogen": 0.1}, "what": "one periodic stack of partly crystallised Y₁O₁.₂₉N₀.₁₄ and monolayer WS₂, with two interfaces", "formula": "W12Y45H8N7O61S24", "method": "A stack is periodic, with one perfect trigonal prismatic sheet of 12 formula units between the two faces of a film of the insulator. The film was melted and quenched alone by the learned potential PET-MAD, with every mass set to 25 u, and four hydrogens on each face, which extra anions balance (two H₂O in an oxide). Restraints kept it within 21 Å, the anions apart, and each hydrogen on an anion near its face. That potential, with D3's dispersion, laid the sheet on the film and set the stack's height. Then r²SCAN+rVV10 relaxed its atoms for up to about eight steps at Γ, and r²SCAN at one other k-point lined up the sheet and the film's middle by the potentials at their atoms. The insulator's edges are medians over 6 cells of the glass alone, which PET-MAD quenched and r²SCAN relaxed. They are from PBE0 with 1/ε∞ of exact exchange, in one snapshot of PET-MAD's zero-point and 300 K vibrations. The sheet is cut from the 2H crystal, as r²SCAN+rVV10 relaxes that. Its edges are the free sheet's in HSE06, each moved as spin–orbit coupling moves r²SCAN's. The code is our DFT code, but for the crystal, the spin–orbit shifts and the glass's ε∞, which are VASP's.", "check_against_measurements": {"summary": "This method failed its check, against 20 barriers for holes by photoemission on MoS₂ and WS₂ of one or more layers. A change of insulator was 1.31 eV off (root mean square), where 0.5 was allowed and predicting no change gives 1.28. The values were 1.0 eV off, and the worst, one each of TiO₂ and ZnO, 2.5 eV. Three changes of channel on silica were 0.95 eV off, against 0.57. Six conduction edges by internal photoemission were from 0.4 eV too low to 1.4 eV too high. These figures are from before hydrogen was tethered to the anions in the melt. The channel's gap, which the barrier for electrons subtracts, is unchecked, as are the density, the permittivity and the bonds.", "properties": {}}, "caveats": ["The barriers rest on the dipoles of the film's faces, which the potential and the assumed amount of hydrogen set, and the standard errors leave that out. The potential feels no long-range field, and nothing keeps a film unpolarised. So a stack's barriers are for the film's middle, between faces whose own can differ by 2 eV. An insulator that is grown on a sheet may meet it quite differently, and its screening of the sheet's gap isn't included.", "A stack has a gap if r²SCAN gives it over 0.3 eV at its one k-point. The others are averaged in, and the mean is unsound if they are the majority.", "By our own rule, a cell is partly crystallised if its cations' strongest Bragg peak is over half a perfect crystal's. Glassy ones have 0.15 to 0.4 of it, and some lie between.", "The hybrid's gaps of these glasses can miss those of real films by about 2 eV either way. Silica's is 9.9 eV against a measured 8.9 (Afanas'ev and Stesmans, 2000).", "The quick quench leaves defects in some films, such as molecules of water, or silicon with under four anions."], "against_photoemission": "This very pair wasn't compared. In the check's Y₂O₃ on monolayer WS₂, the barrier for holes is 1.40 eV below one group's measured value. Nitrogen moves the valence edge, and this design may miss by another amount.", "this_stack": {"electron_barrier_ev": 2.444, "hole_barrier_ev": -0.227, "r2scan_gap_at_one_k_point_ev": 0.481}, "mean_of_all_stacks": {"electron_barrier_ev": null, "hole_barrier_ev": null, "percent_with_a_gap": 37.5}, "partly_crystallised": true, "strongest_bragg_peak_of_the_cations": 0.603, "closest_pair_across_without_hydrogen": {"atoms": "S–O", "angstrom": 2.84}, "hydrogens_on_no_anion": 0, "oxygens_with_two_or_more_hydrogens": 0, "quench_ps": 14.1, "structure_from_learned_potential": {"lattice_angstrom": [[10.97, 0.0, 0.0], [-5.485, 9.5, 0.0], [0.0, 0.0, 24.58]], "sites_fractional": [["W", 0.1764, 0.6436, 0.0509], ["S", 0.844, 0.3087, 0.9884], ["S", 0.8415, 0.3088, 0.115], ["W", 0.3412, 0.9748, 0.0495], ["S", 0.008, 0.6431, 0.9882], ["S", 0.0098, 0.6426, 0.1149], ["W", 0.1772, 0.1428, 0.0508], ["S", 0.8443, 0.8127, 0.9893], ["S", 0.8431, 0.8091, 0.1152], ["W", 0.3438, 0.4767, 0.0508], ["S", 0.0086, 0.1418, 0.9893], ["S", 0.0118, 0.1444, 0.1155], ["W", 0.5099, 0.8105, 0.0505], ["S", 0.1758, 0.4763, 0.9879], ["S", 0.1775, 0.4775, 0.1149], ["W", 0.5105, 0.3099, 0.0489], ["S", 0.1742, 0.9754, 0.9867], ["S", 0.178, 0.9778, 0.1145], ["W", 0.6774, 0.6434, 0.0513], ["S", 0.3424, 0.3104, 0.9862], ["S", 0.3471, 0.3107, 0.1129], ["W", 0.8425, 0.9769, 0.0525], ["S", 0.512, 0.6432, 0.9878], ["S", 0.5097, 0.6443, 0.1142], ["W", 0.6761, 0.1421, 0.0505], ["S", 0.3428, 0.8084, 0.9865], ["S", 0.3431, 0.8107, 0.1139], ["W", 0.8429, 0.4759, 0.0513], ["S", 0.5096, 0.1418, 0.9857], ["S", 0.5074, 0.1417, 0.1116], ["W", 0.0103, 0.8104, 0.0517], ["S", 0.6784, 0.4784, 0.9862], ["S", 0.675, 0.4744, 0.1136], ["W", 0.0098, 0.3097, 0.0521], ["S", 0.6776, 0.9757, 0.9876], ["S", 0.6747, 0.9769, 0.1152], ["O", 0.3227, 0.0436, 0.5277], ["O", 0.6111, 0.0561, 0.5155], ["Y", 0.475, 0.1536, 0.8185], ["O", 0.0357, 0.7692, 0.5863], ["O", 0.4683, 0.5754, 0.6713], ["O", 0.2444, 0.0518, 0.8361], ["Y", 0.6901, 0.194, 0.6697], ["O", 0.3453, 0.8682, 0.7908], ["O", 0.8315, 0.8495, 0.2495], ["Y", 0.2013, 0.1558, 0.5324], ["O", 0.3312, 0.3633, 0.328], ["O", 0.2659, 0.2426, 0.7308], ["Y", 0.833, 0.1737, 0.8163], ["O", 0.0885, 0.6619, 0.8694], ["O", 0.3076, 0.3876, 0.8292], ["Y", 0.6371, 0.8308, 0.6523], ["O", 0.3358, 0.0995, 0.2988], ["N", 0.9682, 0.0396, 0.364], ["Y", 0.4459, 0.4754, 0.4944], ["O", 0.9147, 0.5322, 0.2935], ["Y", 0.857, 0.5619, 0.8616], ["Y", 0.7276, 0.4679, 0.7397], ["O", 0.3974, 0.6259, 0.4518], ["O", 0.8749, 0.6852, 0.379], ["Y", 0.1718, 0.5438, 0.4787], ["O", 0.7464, 0.5341, 0.5484], ["Y", 0.5972, 0.5232, 0.6155], ["O", 0.9758, 0.0324, 0.5292], ["O", 0.6296, 0.305, 0.4594], ["Y", 0.9906, 0.7844, 0.6787], ["Y", 0.5682, 0.7604, 0.2552], ["O", 0.2346, 0.2953, 0.2257], ["Y", 0.4717, 0.2644, 0.3868], ["O", 0.014, 0.2509, 0.7601], ["Y", 0.038, 0.2424, 0.4122], ["Y", 0.0411, 0.155, 0.6817], ["O", 0.7453, 0.7254, 0.4793], ["Y", 0.5393, 0.8201, 0.5038], ["Y", 0.6961, 0.1387, 0.4293], ["Y", 0.3608, 0.1714, 0.6682], ["Y", 0.316, 0.9442, 0.4466], ["O", 0.6039, 0.9131, 0.733], ["O", 0.2161, 0.3444, 0.4849], ["O", 0.7742, 0.2898, 0.5896], ["Y", 0.8288, 0.1209, 0.5522], ["O", 0.2497, 0.1045, 0.4228], ["Y", 0.4342, 0.3058, 0.2576], ["N", 0.6358, 0.7168, 0.3329], ["O", 0.1597, 0.4062, 0.673], ["Y", 0.7692, 0.5419, 0.4558], ["N", 0.4868, 0.0625, 0.3899], ["Y", 0.8488, 0.0624, 0.2928], ["O", 0.7555, 0.699, 0.8733], ["N", 0.9105, 0.6734, 0.7794], ["O", 0.6596, 0.9224, 0.4323], ["O", 0.2238, 0.9177, 0.6755], ["Y", 0.856, 0.8131, 0.5553], ["O", 0.6225, 0.4062, 0.8239], ["O", 0.4844, 0.6173, 0.5609], ["Y", 0.3396, 0.47, 0.7422], ["O", 0.3872, 0.7786, 0.6341], ["O", 0.2031, 0.8328, 0.3665], ["O", 0.989, 0.5691, 0.4553], ["N", 0.6039, 0.0593, 0.8517], ["Y", 0.0377, 0.6121, 0.3676], ["O", 0.4021, 0.6561, 0.8772], ["O", 0.4352, 0.3282, 0.5622], ["O", 0.8849, 0.3752, 0.8625], ["O", 0.212, 0.565, 0.7748], ["O", 0.5417, 0.4788, 0.4182], ["O", 0.3097, 0.7829, 0.5053], ["Y", 0.8048, 0.8148, 0.7813], ["O", 0.9588, 0.275, 0.2572], ["Y", 0.1766, 0.416, 0.2836], ["O", 0.3509, 0.6409, 0.2885], ["O", 0.7984, 0.3149, 0.747], ["N", 0.7773, 0.738, 0.6487], ["Y", 0.1439, 0.8289, 0.8136], ["O", 0.6062, 0.2643, 0.2236], ["Y", 0.0284, 0.4499, 0.7251], ["O", 0.0002, 0.9653, 0.734], ["Y", 0.7784, 0.3062, 0.2857], ["O", 0.9079, 0.242, 0.4752], ["O", 0.5637, 0.654, 0.7876], ["O", 0.6185, 0.3785, 0.3188], ["Y", 0.4042, 0.9104, 0.7061], ["O", 0.8386, 0.2207, 0.3579], ["O", 0.5955, 0.3635, 0.6688], ["Y", 0.5109, 0.5328, 0.8613], ["O", 0.0455, 0.2644, 0.8721], ["Y", 0.2716, 0.8693, 0.5836], ["Y", 0.7838, 0.838, 0.4014], ["O", 0.4938, 0.1321, 0.7341], ["Y", 0.7545, 0.6098, 0.3015], ["O", 0.1434, 0.4683, 0.3771], ["O", 0.4853, 0.0737, 0.6257], ["O", 0.8688, 0.9963, 0.8285], ["O", 0.7026, 0.8922, 0.5683], ["Y", 0.1814, 0.5138, 0.8607], ["Y", 0.144, 0.0018, 0.3492], ["O", 0.583, 0.5461, 0.2313], ["Y", 0.4275, 0.574, 0.3687], ["N", 0.6208, 0.9817, 0.2741], ["Y", 0.5644, 0.2176, 0.545], ["O", 0.9333, 0.55, 0.6733], ["Y", 0.3015, 0.56, 0.6133], ["O", 0.8258, 0.0984, 0.6493], ["Y", 0.5087, 0.8315, 0.8196], ["Y", 0.9261, 0.5234, 0.5835], ["Y", 0.4243, 0.9549, 0.3141], ["O", 0.1214, 0.5287, 0.5642], ["Y", 0.1281, 0.1586, 0.8088], ["O", 0.1753, 0.1385, 0.6206], ["H", 0.1733, 0.2521, 0.195], ["H", 0.5911, 0.1981, 0.1951], ["H", 0.8716, 0.8593, 0.2137], ["H", 0.615, 0.5431, 0.1949], ["H", 0.0253, 0.217, 0.9068], ["H", 0.7853, 0.7706, 0.9011], ["H", 0.614, 0.0648, 0.8931], ["H", 0.8862, 0.3457, 0.8995]]}, "structure_after_r2scan": {"lattice_angstrom": [[10.97, 0.0, 0.0], [-5.485, 9.5, 0.0], [0.0, 0.0, 24.58]], "sites_fractional": [["W", 0.1731, 0.6047, 0.052], ["S", 0.8393, 0.2704, 0.9889], ["S", 0.8378, 0.2699, 0.1167], ["W", 0.3384, 0.9365, 0.0517], ["S", 0.0043, 0.6048, 0.989], ["S", 0.0062, 0.6029, 0.1167], ["W", 0.174, 0.1041, 0.0531], ["S", 0.842, 0.7745, 0.9904], ["S", 0.8385, 0.7695, 0.1174], ["W", 0.3387, 0.4375, 0.0515], ["S", 0.0048, 0.1019, 0.9909], ["S", 0.0066, 0.1051, 0.1173], ["W", 0.5056, 0.7722, 0.051], ["S", 0.1712, 0.4372, 0.9878], ["S", 0.1733, 0.4384, 0.1161], ["W", 0.5069, 0.2707, 0.0514], ["S", 0.1712, 0.9371, 0.9886], ["S", 0.1742, 0.9379, 0.117], ["W", 0.6736, 0.605, 0.052], ["S", 0.3387, 0.27, 0.9879], ["S", 0.343, 0.2729, 0.1157], ["W", 0.8373, 0.9371, 0.054], ["S", 0.5071, 0.6039, 0.9878], ["S", 0.5044, 0.6057, 0.1145], ["W", 0.6716, 0.1029, 0.0522], ["S", 0.3386, 0.7713, 0.9872], ["S", 0.3398, 0.7711, 0.1161], ["W", 0.8385, 0.437, 0.0526], ["S", 0.5052, 0.103, 0.9878], ["S", 0.5044, 0.1023, 0.1151], ["W", 0.0068, 0.7716, 0.0536], ["S", 0.6739, 0.4388, 0.9875], ["S", 0.6721, 0.4372, 0.1157], ["W", 0.0056, 0.2712, 0.053], ["S", 0.6739, 0.9378, 0.9879], ["S", 0.6689, 0.9362, 0.117], ["O", 0.3257, 0.0566, 0.5283], ["O", 0.6231, 0.0724, 0.5155], ["Y", 0.483, 0.1576, 0.8202], ["O", 0.0472, 0.7914, 0.5877], ["O", 0.4659, 0.5783, 0.6655], ["O", 0.2556, 0.0757, 0.8349], ["Y", 0.6938, 0.2171, 0.6692], ["O", 0.3765, 0.9057, 0.799], ["O", 0.8027, 0.8463, 0.2475], ["Y", 0.2158, 0.1749, 0.5407], ["O", 0.3183, 0.3299, 0.3346], ["O", 0.2848, 0.2706, 0.733], ["Y", 0.8455, 0.1957, 0.8172], ["O", 0.1068, 0.7066, 0.8614], ["O", 0.3011, 0.4195, 0.8303], ["Y", 0.6131, 0.8184, 0.643], ["O", 0.3397, 0.0985, 0.2904], ["N", 0.9662, 0.0635, 0.3591], ["Y", 0.4597, 0.5028, 0.4979], ["O", 0.9134, 0.5572, 0.2892], ["Y", 0.8816, 0.5906, 0.8565], ["Y", 0.7118, 0.4786, 0.7456], ["O", 0.4, 0.6385, 0.4508], ["O", 0.8634, 0.6911, 0.3773], ["Y", 0.1704, 0.5522, 0.4736], ["O", 0.7612, 0.5756, 0.5476], ["Y", 0.6079, 0.533, 0.617], ["O", 0.9915, 0.0609, 0.5211], ["O", 0.6413, 0.326, 0.4607], ["Y", 0.993, 0.7871, 0.6772], ["Y", 0.5395, 0.7459, 0.255], ["O", 0.2194, 0.2779, 0.2306], ["Y", 0.4781, 0.2802, 0.3889], ["O", 0.0248, 0.2716, 0.7618], ["Y", 0.0636, 0.2287, 0.4293], ["Y", 0.0462, 0.1726, 0.6838], ["O", 0.7458, 0.7495, 0.4767], ["Y", 0.5506, 0.8427, 0.4983], ["Y", 0.7016, 0.1605, 0.4273], ["Y", 0.3642, 0.1726, 0.6765], ["Y", 0.2908, 0.9528, 0.4466], ["O", 0.6011, 0.89, 0.7295], ["O", 0.2284, 0.3687, 0.4989], ["O", 0.7672, 0.3094, 0.5864], ["Y", 0.8372, 0.1468, 0.5522], ["O", 0.2367, 0.1289, 0.4253], ["Y", 0.4313, 0.3072, 0.2567], ["N", 0.6198, 0.7191, 0.3331], ["O", 0.1616, 0.4169, 0.6714], ["Y", 0.772, 0.5622, 0.4553], ["N", 0.4729, 0.071, 0.3972], ["Y", 0.8149, 0.0672, 0.2937], ["O", 0.7532, 0.6905, 0.8817], ["N", 0.9077, 0.6856, 0.7737], ["O", 0.6698, 0.947, 0.4273], ["O", 0.2159, 0.9151, 0.7045], ["Y", 0.8635, 0.8366, 0.5521], ["O", 0.6201, 0.406, 0.8279], ["O", 0.5039, 0.6507, 0.5635], ["Y", 0.3494, 0.4954, 0.7395], ["O", 0.3701, 0.7724, 0.6353], ["O", 0.1911, 0.857, 0.3628], ["O", 0.9952, 0.5945, 0.4517], ["N", 0.6272, 0.0986, 0.86], ["Y", 0.03, 0.6377, 0.3639], ["O", 0.4342, 0.689, 0.8738], ["O", 0.4474, 0.3486, 0.5625], ["O", 0.9435, 0.4173, 0.8611], ["O", 0.2251, 0.6018, 0.7668], ["O", 0.5416, 0.4892, 0.4208], ["O", 0.3176, 0.803, 0.5017], ["Y", 0.7907, 0.8292, 0.7593], ["O", 0.9428, 0.2728, 0.2545], ["Y", 0.1513, 0.3815, 0.2942], ["O", 0.327, 0.5988, 0.2892], ["O", 0.8037, 0.3355, 0.7487], ["N", 0.7776, 0.7567, 0.6557], ["Y", 0.1578, 0.8667, 0.7982], ["O", 0.5921, 0.2556, 0.2175], ["Y", 0.0297, 0.4668, 0.7225], ["O", 0.0117, 0.9952, 0.7417], ["Y", 0.7787, 0.3346, 0.2767], ["O", 0.9163, 0.2627, 0.4733], ["O", 0.575, 0.6293, 0.779], ["O", 0.6138, 0.3916, 0.3161], ["Y", 0.41, 0.9084, 0.7109], ["O", 0.7837, 0.2204, 0.3452], ["O", 0.5938, 0.3701, 0.6712], ["Y", 0.5215, 0.5418, 0.8575], ["O", 0.0215, 0.2252, 0.874], ["Y", 0.2798, 0.8729, 0.5802], ["Y", 0.7828, 0.852, 0.3968], ["O", 0.5106, 0.1385, 0.7345], ["Y", 0.747, 0.6254, 0.2989], ["O", 0.1434, 0.4484, 0.3845], ["O", 0.4752, 0.0701, 0.6283], ["O", 0.7907, 0.9649, 0.8236], ["O", 0.7183, 0.9174, 0.5666], ["Y", 0.211, 0.5718, 0.8531], ["Y", 0.1582, 0.0495, 0.3439], ["O", 0.5756, 0.5438, 0.2283], ["Y", 0.4151, 0.5626, 0.37], ["N", 0.5839, 0.9622, 0.267], ["Y", 0.5606, 0.2213, 0.5423], ["O", 0.938, 0.5598, 0.6672], ["Y", 0.2953, 0.5577, 0.6078], ["O", 0.8478, 0.1447, 0.6485], ["Y", 0.5562, 0.8786, 0.8259], ["Y", 0.9298, 0.5396, 0.5791], ["Y", 0.4167, 0.9643, 0.3186], ["O", 0.1262, 0.5515, 0.5601], ["Y", 0.1532, 0.1919, 0.8086], ["O", 0.1782, 0.1322, 0.6269], ["H", 0.15, 0.2341, 0.2022], ["H", 0.5614, 0.1558, 0.2159], ["H", 0.8484, 0.8645, 0.2125], ["H", 0.6177, 0.5518, 0.1931], ["H", 0.0002, 0.1661, 0.9055], ["H", 0.7873, 0.7907, 0.8794], ["H", 0.6614, 0.1218, 0.8993], ["H", 0.9442, 0.3728, 0.895]]}, "definitions": "The barrier for holes is the channel's valence edge less the insulator's, and that for electrons is the insulator's conduction edge less the channel's. By our own rule, the glass's valence edge passes over one filled level for every 20 anions, which in oxides usually puts it 0.2 to 0.7 eV under the highest, and with nitrogen can put it further. Its conduction edge passes over up to as many empty levels that are spread over fewer than ten atoms.", "notes_on_the_results": {"why_null": "Most of this design's stacks have no gap, so charge can cross their interfaces and pin the line-up. The mean barriers are left null, as are those of each stack with no gap."}, "run_times": ["r²SCAN and HSE06 on the channel in our DFT code, 2 runs (3 to 12 atoms): 22 to 28 s each on 16 vCPUs (AMD EPYC, Intel Xeon).", "melt, quench and vibrations of the glass with PET-MAD, 6 runs (102 atoms): 1,821 to 2,378 s each on 4 vCPUs (AMD EPYC).", "r²SCAN relaxation of the glass in our DFT code, 6 runs (102 atoms): 200 to 579 s each on 16 vCPUs (AMD EPYC, Intel Xeon).", "levels of the glass in our DFT code, once with HSE06 and twice with dielectric-dependent PBE0, 6 runs (102 atoms): 327 to 630 s each on 16 vCPUs (AMD EPYC, Intel Xeon).", "melt and quench of the film with PET-MAD, 16 runs (121 atoms): 1,274 to 2,051 s each on 4 vCPUs (AMD EPYC, Intel Xeon).", "relaxation of the sheet on the film with PET-MAD and D3, 16 runs (157 atoms): 256 to 675 s each on 4 vCPUs (AMD EPYC, Intel Xeon).", "r²SCAN+rVV10 relaxation of the stack in our DFT code, 16 runs (157 atoms): 77 to 221 s each on 16 vCPUs (AMD EPYC, Intel Xeon)."]}